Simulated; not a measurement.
{"formula": "CsFe2F6", "space_group": "C2/m", "property": "Bader charges", "method": {"name": "r²SCAN+U (U = 2.5 eV on Fe), with Bader's analysis of the density", "program": "our DFT code", "known_error": "In our tests on over 100 crystals, our DFT code's and VASP's mean charges of an element differed by 0.01 e in the median, and by about 0.3 e at most, in perchlorates, where our DFT code's match a calculation with all the electrons."}, "notes": ["Sites are numbered by element in the order of the structure's list, and are given only where an element's atoms differ by 0.05 e or more.", "A Bader charge is not an oxidation state: in a salt it's usually smaller, and in an alloy it also counts how the atoms share the space.", "Our own script averages the atoms' charges, and gives any maximum of the density on a bond between two like atoms of a non-metal or metalloid to those atoms.", "Electrons between the atoms, as in an electride, count as an atom's unless the density has a maximum there.", "The remaining notes are on the crystal's structure and ground state.", "A real form can lie above another if it is made at high pressure or temperature. DFT can also misrank two forms, as r²SCAN puts rutile above anatase, and hcp Co above bcc.", "r²SCAN+U can choose the wrong magnetic order, or give one to a crystal that really has none.", "With a U, an order of the d orbitals can distort a crystal far more than it really does."], "caution": "The crystal's structure or ground state is in some doubt; see the notes after the results.", "values": {"mean_charges_e": {"Cs": 0.95, "Fe": 1.89, "F": -0.79}, "charges_of_unlike_sites_e": {"Fe1": 1.62, "Fe2": 2.14, "Fe3": 1.9}, "mean_basin_volumes_Å3": {"Cs": 38.7, "Fe": 8.2, "F": 14.9}}, "structure": {"cell": {"a": 12.674, "b": 7.459, "c": 7.417, "beta": 124.4}, "sites": [["Cs", "4i", 0.3774, 0, 0.6298], ["Fe", "2a", 0, 0, 0], ["Fe", "2c", 0, 0, 0.5], ["Fe", "4e", 0.25, 0.25, 0], ["F", "4i", 0.0753, 0, 0.3357], ["F", "4i", 0.3151, 0, 0.0706], ["F", "8j", 0.1193, 0.1883, 0.6817], ["F", "8j", 0.127, 0.2027, 0.0736]], "relaxed_in": "r²SCAN+U (U = 2.5 eV on Fe)", "starting_structure": "a calculated one from the Materials Project"}, "ground_state": {"method": "r²SCAN+U", "program": "our DFT code", "energy_above_hull_meV_per_atom": 10, "magnetic_order": "ferrimagnetic", "kind_of_order_is_decided_in_this_method": false}, "notes_on_the_results": {"notes": ["The remaining notes are on the crystal's structure and ground state.", "The crystal's relaxation began in space group I4_1/amd with 18 atoms in the primitive cell, and didn't keep that symmetry.", "The crystal lies 10 meV per atom above another structure of this formula, a measured one (COD 1529267) in space group Pnma.", "The crystal comes out as a metal with its U, which suits insulators: a U favours moments, and an order of charges or orbitals that would open a gap can be missed."]}, "run_times": {"this_property": ["Our DFT code, r²SCAN+U single point with Bader charges (18 atoms, 5×5×5 k-mesh, spin-polarised): 46 s on 16 vCPUs (AMD EPYC)."]}}